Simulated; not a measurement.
{"material": "amorphous As₃₀Ge₂₀Te₃₉S₁₁", "family": "selector and phase-change alloys", "design": {"base": "Te", "second": "S", "second_percent": 11, "third": "As", "third_percent": 30, "fourth": "Ge", "fourth_percent": 20}, "nominal_atomic_percent": {"As": 30.0, "Ge": 20.0, "S": 11.0, "Te": 39.0}, "method": "A learned potential (a NEP) cooled 6 melts of about 100 atoms (starting temperature 1200 K) at 0.7 K/ps, under 0.3 GPa, and another, PET-MAD, annealed them. r²SCAN+rVV10 then relaxed each glass's atoms and volume at 0 K. The melts were cooled under a load, which was chosen to bring six trial glasses near their measured densities. So fast a quench leaves more disorder than a real glass has, and the composition may really crystallise or unmix. VASP then calculated the cells in r²SCAN+rVV10 at one k-point, without spin. A cell counts as relaxed if no force is over 0.15 eV/Å. A learned potential proposes how the ions follow a strain or a field, and directions in which it slides are pinned. That can leave one cell's modulus a fifth too high. The moduli are Voigt's averages, an upper bound. Neighbours are counted within 0.4 Å of the sum of their covalent radii but not across four-membered rings, and their means are over the atoms. The mean bond length averages each kind of bond's median. The formation energy is from the elements' crystals and molecules, whose runs had their own cutoff and k-meshes, with no correction. The electrons' responses are plain r²SCAN's. The spectrum is of independent electrons on a finer mesh, with the empty bands raised by HSE06's shift. Tauc's line is fitted where α is 100,000 to 400,000 per cm. The index is at 1550 nm, from that spectrum alone. The index leaves out the defects' absorption, below the Tauc gap or under 0.25 eV in r²SCAN. A nearly gapless cell's index can be a fifth from the others'.", "check_against_measurements": {"summary": "Against measurements on chalcogenide films and glasses, this method's mean error, and its root-mean-square error in a change, were: density 3% low and 4% (32 cases, and 1 with no value); Young's modulus 14% low and 20% (32 cases); index 7% high and 11% (18 cases); dielectric constant κ 4% high and 24% (8 cases, and 2 with no value); Tauc gap 22% low and 29% (27 cases). Over amorphous materials of all sorts, they were 1% high and 2% for 50 bond lengths, and 1% high and 13% for 53 coordination numbers. Between like materials the Tauc gap did no better than predicting no change. There were too few cases to judge dielectric constant κ. No formation energy or thermal conductivity was compared.", "properties": {"density": {"bar": "met", "least_change_taken_as_resolved": "10%"}, "Young's modulus": {"bar": "missed, with an error in a change of 20%, against a bar of 13% and 44% for predicting no change", "least_change_taken_as_resolved": "22%"}, "refractive index": {"bar": "missed, with an error in a change of 11%, against a bar of 3.5% and 22% for predicting no change", "least_change_taken_as_resolved": "13%"}, "mean bond length": {"bar": "missed, with an error in a change of 2.7% among films, against a bar of 2% and 22% for predicting no change", "least_change_taken_as_resolved": "4%"}, "mean coordination number": {"bar": "missed, with an error in a change of 13% (15% among films), against a bar of 10% and 69% for predicting no change", "least_change_taken_as_resolved": "17%"}}, "failed": {"Tauc gap, between like materials": "an error in a change of 29%, against a bar of 9% and 24% for predicting no change"}}, "remarks": ["Tauc's line is fitted to the cells' mean r²SCAN spectrum of independent electrons, raised by that much, where α is 100,000 to 400,000 cm⁻¹."], "density_g_per_cm3": {"mean": 4.846, "standard_error": 0.043, "cells": 6}, "youngs_modulus_gpa": {"mean": 20.112, "standard_error": 0.967, "cells": 6}, "refractive_index": {"mean": 3.816, "standard_error": 0.049, "cells": 4}, "tauc_gap_ev": {"mean": 0.765, "standard_error": 0.043, "cells": 4}, "mean_coordination": {"mean": 2.71, "standard_error": 0.009, "cells": 6}, "mean_bond_length_angstrom": {"mean": 2.541, "standard_error": 0.002, "cells": 6}, "formation_energy_ev_per_atom": {"mean": 0.033, "standard_error": 0.002, "cells": 6}, "reuss_lower_bound_on_youngs_modulus_gpa": 17.992, "neighbours": {"As": {"As": {"number": 1.356, "median_distance_angstrom": 2.496}, "Ge": {"number": 0.506, "median_distance_angstrom": 2.482}, "S": {"number": 0.111, "median_distance_angstrom": 2.269}, "Te": {"number": 1.061, "median_distance_angstrom": 2.648}}, "Ge": {"As": {"number": 0.758, "median_distance_angstrom": 2.482}, "Ge": {"number": 0.2, "median_distance_angstrom": 2.52}, "S": {"number": 0.95, "median_distance_angstrom": 2.262}, "Te": {"number": 1.917, "median_distance_angstrom": 2.622}}, "S": {"As": {"number": 0.303, "median_distance_angstrom": 2.269}, "Ge": {"number": 1.727, "median_distance_angstrom": 2.262}}, "Te": {"As": {"number": 0.816, "median_distance_angstrom": 2.648}, "Ge": {"number": 0.983, "median_distance_angstrom": 2.622}, "Te": {"number": 0.282, "median_distance_angstrom": 2.811}}}, "spectrum": {"note": "Near and below the gap it includes the defect states that so fast a quench leaves.", "photon_energy_ev": [0.3, 0.8, 1.3, 1.8, 2.3, 2.8, 3.3, 3.8], "epsilon_2": [0.0, 1.725, 4.223, 8.824, 11.088, 12.089, 11.947, 11.596]}, "notes_on_the_results": {"remarks": ["Cell 1 gave no response to a field. Its gap in r²SCAN is under 0.25 eV, which is too narrow for a finite field.", "Cell 2 gave no response to a field. The electrons didn't reach self-consistency.", "Cell 4 gave no response to a field. Its gap in r²SCAN is under 0.25 eV, which is too narrow for a finite field.", "HSE06's highest filled and lowest empty levels at Γ, which may be a defect's, lie 0.23, 0.90, 0.99, 0.29 eV apart in the cells. It puts the six levels on each side of the gap 0.34 eV further apart, on average, than r²SCAN does.", "The cells' own indices are 3.749, 3.948, 3.850, 3.742, and those cells' mean density is 4.870 g/cm³.", "These cells' mean spectrum absorbs at the index's wavelength (α is about 20,000 cm⁻¹), so that figure is the real part."]}, "run_times": ["melt and quench on a learned NEP in LAMMPS, and an anneal on PET-MAD-S 1.6, 6 runs (100 atoms): 1,171 to 1,204 s each on 4 vCPUs (AMD EPYC).", "r²SCAN+rVV10 relaxation in VASP, 6 runs (100 atoms): 620 to 1,590 s each on 16 vCPUs (AMD EPYC, Intel Xeon).", "r²SCAN response to a field in VASP, with no result, 3 runs: 122 to 8,203 s each on 16 vCPUs (AMD EPYC, Intel Xeon).", "r²SCAN+rVV10 elastic constants in VASP, 6 runs (100 atoms): 888 to 1,666 s each on 16 vCPUs (AMD EPYC, Intel Xeon).", "HSE06 levels in VASP, 4 runs (100 atoms): 193 to 360 s each on 16 vCPUs (AMD EPYC, Intel Xeon).", "r²SCAN optical spectrum in VASP, 4 runs (100 atoms): 545 to 1,055 s each on 16 vCPUs (AMD EPYC, Intel Xeon).", "r²SCAN response to a field in VASP (100 atoms): 1,540 s on 16 vCPUs (Intel Xeon).", "r²SCAN+rVV10 force constants in VASP (100 atoms): 642 s on 16 vCPUs (Intel Xeon)."]}